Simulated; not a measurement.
{"property": "core-level binding energies and their shifts (XPS)", "surface": "4H-SiC(000-1), with one H on each top C atom", "species": "O (oxygen atom), after a reaction on the surface. It has become OH (with H from the slab, bonded to the surface's C). Within the slab 1 C–H bond opened.", "structure_from": "r²SCAN+rVV10 in our DFT code relaxed it, after a search with a learned potential. That search was for the whole adsorbate and met this product on the way, so other products may lie lower, and the barrier to it wasn't calculated. In that functional it lies at -3.88 eV from the clean slab and the free adsorbate.", "series": ["Core levels of the products of the adsorption of single atoms on 4H-SiC(000-1), with one H on each top C atom, changing the element", "Core levels of the products of the adsorption of OHx on 4H-SiC(000-1), with one H on each top C atom, changing the number of H", "Core levels of the products of the adsorption of O on the H-ended close-packed faces of group IV, changing the crystal"], "slab": "The slab was cut from the bulk crystal, with 4 bilayers and an H-capped back. The lowest bilayer and its H are held. Here its cell has 48 Si, 48 C, 24 H and O in all, on 0.98 nm², which makes 1.02 of the added species per nm². It ends on a hexagonally stacked bilayer, which is one of this polytype's two sorts of terrace.", "definition": "A binding energy is the energy that takes one electron out of that atom's core shell, with the other electrons relaxed and the nuclei held, as in the main line of an X-ray photoelectron spectrum (XPS). It counts from the clean face's vacuum level, with the substrate's own lines held where they are on the clean face, as spectra are aligned in practice. A measured spectrum counts from the sample's Fermi level, and so lies several eV lower, so it's the distances between the lines here, the substrate's included, that compare with one. A shift is this line less the other, so that a positive one is a higher binding energy. Its initial-state part is the change in the depth of the shell's Kohn–Sham level without a hole, and its final-state part is the rest, which is negative where the hole is better screened. Satellites, multiplets and vibrations are left out.", "method": "Plane-wave PAW DFT in VASP 6.6.1, in r²SCAN, HSE06 and PBEsol, all on that one structure, with a cutoff of 450 eV, real-space projectors, Gaussian smearing of 0.05 eV, the Γ point, and the Coulomb kernel cut off across the vacuum. The PAW files are Si_GW, C, H and O. Each energy is the difference of two self-consistent total energies, with and without the hole (ΔSCF). The hole is spherical and has no spin, and the rest of the core is frozen. The runs have no spin. The electron leaves the slab. Our own classical correction turns the thin slab, with a hole in every cell, into a thick solid with one hole. It treats the hole as a charge in a layered dielectric (after Komsa and Pasquarello, Phys. Rev. Lett. 110, 095505, 2013), whose permittivity is the slab's own answer to a field in r²SCAN. With a hole the bands' fillings are held, with few or no empty bands, so VASP's warnings of too few bands and of their order are expected. The energy is minimised until a step gains under 3 meV, or for at most 16 steps (twice, if those still gain over 30), in PBEsol from the ground state's orbitals, and then in each other functional from the last one's. That aims at the state which grows out of the ground state, though where the hole pulls an empty level down, electrons can drift into it. Charges are Bader's, from critic2, and count the hole's own. They're only a rough guide to a shift, since a hole makes its atom's basin swell, and the border between two atoms of one element moves easily. So a species' gain of Bader electrons overstates what the hole draws from the slab, most of all where its atom is bonded to the surface. A bond here is a distance within about 0.4 Å of the sum of two covalent radii.", "scale": "The calculation gives only differences, so each functional is made to match one measured line of each element, which no shift depends on: O 1s at 539.9 eV in H2O gas (as given by Ozaki et al., 2016); C 1s at 290.84 eV in CH4 gas (as given by Wang and Chong, 2025); Si 2p3/2 at 107.1 eV in SiH4 gas (our estimate from the 107.3 eV that Ozaki et al., 2016 give for Si 2p, which we take for the doublet's centre).", "known_errors": "Our lab check was on bare and ended faces of Si, Ge, diamond and SiC, small organic molecules on Si and Ge, and bare III–V faces. r²SCAN missed 31 measured shifts between two lines of one element in one sample by 0.12 eV on average, or 25% of their mean size (HSE06 by 0.12 eV and PBEsol by 0.14 eV), and by 0.6 at most, and had the right sign in 24 of the 25 of 0.2 eV or more. It missed 6 distances between lines of unlike elements by 0.17 eV on average, or 0.06% (HSE06 by 0.16 eV and PBEsol by 0.24 eV), and by 0.3 at most. In a change of those from one species or surface to another it missed by 0.23 eV, or 25% of the changes' mean size. That met our own marks. On the molecules by which we chose the PAW files, r²SCAN's shifts differed on average from those of all-electron PySCF, whose whole core relaxes, by 0.03 eV for O (2%; 8 molecules; 0.05 eV in the final-state part alone), 0.05 eV for C (1%; 10 molecules; 0.03 eV in the final-state part alone) and 0.18 eV for Si (7%; 6 molecules; 0.11 eV in the final-state part alone). In tests on a few insulators and semiconductors, a line moved by 0.03 eV on average and 0.16 at most with the holes twice as far apart, at the same coverage (21 holes, in PBEsol); by 0.03 eV on average and 0.10 at most with a thicker slab (9 holes, in PBEsol); by 0.01 eV on average and 0.08 at most with a finer k-mesh (15 holes, in PBEsol); by 0.03 eV on average and 0.13 at most with a cutoff of 600 eV and exact projectors (9 holes, in r²SCAN). Between our thin slabs of one compound, the distance of the substrate's own lines from each other varies by up to about 0.4 eV (0.7 in SrTiO₃). No shift of a surface species from a free molecule was checked against measurements, and such a one also has the error of the face's vacuum level. The lines are for this coverage, and include the field of the species in the other cells. In three PBEsol tests outside metals, a quarter of the coverage moved a line by 0.14 to 0.37 eV, or 14 to 27% of the species' change to the vacuum level. A line also depends on its structure: bonds 0.02 Å shorter moved one molecule's Hf 4f by 0.22 eV.", "substrate": {"about": "Its own lines are of a hole on one atom near the clean slab's middle, which is only 4 Å under its outermost atoms, moved by their initial-state shifts to the mean of that element's atoms there.", "binding_energy_eV": {"Si 2p3/2": {"r²SCAN": 103.43, "HSE06": 103.45, "PBEsol": 103.44}, "C 1s": {"r²SCAN": 285.88, "HSE06": 285.97, "PBEsol": 286.14}}, "electronic_permittivity_in_the_slab's_middle_in_r²SCAN": 6.7, "change_of_the_vacuum_level_from_the_clean_face's_in_r²SCAN_eV": 0.26}, "lines": [{"line": "O 1s", "atom": "O1", "which_is": "O in OH, bonded to H, and to C of the surface", "atoms_like_it_with_itself": 1, "bond_lengths_ang": {"H": [0.96], "surface C": [1.48]}, "height_over_the_clean_face's_outermost_heavy_atom_ang": 1.5, "binding_energy_eV": {"r²SCAN": 536.06, "HSE06": 536.02, "PBEsol": 536.09}, "shifts": [{"from": "free H2O's O bonded to 2 H", "eV": {"r²SCAN": -3.84, "HSE06": -3.88, "PBEsol": -3.81}, "initial-state_part_in_r²SCAN_eV": -0.45, "final-state_part_in_r²SCAN_eV": -3.39}], "in_r²SCAN": {"bader_charge_without_and_with_the_hole_e": [-1.13, -0.72], "species'_gain_of_bader_electrons_with_the_hole": 0.36, "correction_for_the_hole's_images_already_included_eV": 3.19}}, {"line": "C 1s", "atom": "C2", "which_is": "surface C bonded to 3 Si, and to O of the species", "atoms_like_it_with_itself": 1, "bond_lengths_ang": {"Si": [1.89, 1.89, 1.89], "species O": [1.48]}, "height_over_the_clean_face's_outermost_heavy_atom_ang": 0.0, "binding_energy_eV": {"r²SCAN": 287.58, "HSE06": 287.68, "PBEsol": 287.8}, "shifts": [{"from": "the substrate's own line", "eV": {"r²SCAN": 1.7, "HSE06": 1.72, "PBEsol": 1.65}, "initial-state_part_in_r²SCAN_eV": 1.38, "final-state_part_in_r²SCAN_eV": 0.32}], "in_r²SCAN": {"bader_charge_without_and_with_the_hole_e": [-1.56, -1.48], "correction_for_the_hole's_images_already_included_eV": 3.01}}], "agreement_of_the_functionals": {"shifts_whose_sign_they_agree_on": 2, "shifts_whose_sign_they_disagree_on": 0, "their_mean_span": "0.06 eV, or 2% of the shifts' mean size"}, "clean_face's_top_atoms'_binding_energies_in_r²SCAN_eV": ["C bonded to H and 3 Si, 0.0 Å deep: 286.50"], "structure": {"about": "In Å, with z along the outward normal. The atoms with lines are numbered, and the rest of the species and the slab's nearest atoms follow.", "cell_ang": [[10.652, 0.0, 0.0], [-5.326, 9.225, 0.0], [0.0, 0.0, 22.0]], "atoms": ["O1 0.00 0.00 0.00", "C2 -0.04 0.00 -1.48", "H -0.91 0.00 0.31", "Si 1.74 0.00 -2.08", "Si -0.92 -1.55 -2.10", "Si -0.92 1.55 -2.10", "H -2.71 1.56 -0.38", "H -2.71 -1.56 -0.38", "C -2.70 -1.54 -1.48", "C -2.70 1.54 -1.48", "H 2.61 -1.53 -0.38", "H 2.61 1.53 -0.38", "C 1.73 0.00 -3.97", "C -0.93 -1.54 -3.98", "C -0.93 1.54 -3.98", "C -0.04 3.08 -1.48", "C 2.62 -1.54 -1.48", "C 2.62 1.54 -1.48", "C -0.04 -3.08 -1.48", "H -0.04 3.06 -0.38", "H -0.04 -3.06 -0.38", "Si -0.04 0.00 -4.61", "Si -3.59 0.00 -2.08"]}, "run_times": ["the ground state of a slab in VASP, in PBEsol and then r²SCAN and then HSE06, with its answer to a field (121 atoms): 958 s on 16 vCPUs (AMD EPYC).", "a core hole of a slab in VASP, in PBEsol and then r²SCAN and then HSE06, 2 runs (121 atoms): 358 to 585 s each on 16 vCPUs (AMD EPYC)."]}